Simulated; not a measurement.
{"formula": "Zr2PdGe2", "space_group": "C2/m", "property": "Bader charges", "method": {"name": "r²SCAN, with Bader's analysis of the density", "program": "our DFT code", "known_error": "In our tests on over 100 crystals, our DFT code's and VASP's mean charges of an element differed by 0.01 e in the median, and by about 0.3 e at most, in perchlorates, where our DFT code's match a calculation with all the electrons."}, "notes": ["Sites are numbered by element in the order of the structure's list, and are given only where an element's atoms differ by 0.05 e or more.", "A Bader charge is not an oxidation state: in a salt it's usually smaller, and in an alloy it also counts how the atoms share the space.", "Our own script averages the atoms' charges, and gives any maximum of the density on a bond between two like atoms of a non-metal or metalloid to those atoms.", "Electrons between the atoms, as in an electride, count as an atom's unless the density has a maximum there."], "values": {"mean_charges_e": {"Zr": 1.44, "Pd": -0.93, "Ge": -0.98}, "charges_of_unlike_sites_e": {"Zr1": 1.5, "Zr2": 1.38, "Ge1": -0.61, "Ge2": -1.34}, "mean_basin_volumes_Å3": {"Zr": 15.6, "Pd": 19.1, "Ge": 19.7}}, "structure": {"cell": {"a": 10.39, "b": 4.029, "c": 9.698, "beta": 117.69}, "sites": [["Zr", "4i", 0.0077, 0, 0.1813], ["Zr", "4i", 0.1896, 0, 0.6015], ["Pd", "4i", 0.2856, 0, 0.1437], ["Ge", "4i", 0.3655, 0, 0.9292], ["Ge", "4i", 0.4696, 0, 0.6131]], "relaxed_in": "r²SCAN", "starting_structure": "a calculated one from the Alexandria database"}, "ground_state": {"method": "r²SCAN", "program": "our DFT code", "energy_above_hull_meV_per_atom": 59, "magnetic_order": "none"}, "run_times": {"this_property": ["Our DFT code, r²SCAN single point with Bader charges (10 atoms, 480 k-points): 14 s on 16 vCPUs (AMD EPYC)."]}}